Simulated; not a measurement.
{"formula": "BaYCuSe3", "space_group": "Cmcm", "property": "point defect", "of": {"defect": "Cu on Y's site"}, "method": {"name": "HSE06 supercell at one k-point, with the atoms held where r²SCAN+rVV10 left them after a search in PBEsol, and corrected for its size", "program": "VASP 6.6.1, with our DFT code for the band gap and the permittivities, and pydefect 0.10.1 for the correction"}, "notes": ["Charges from +2 to −4 were calculated, in a supercell of 60 atoms whose images lie 10.6 Å apart. There, at one mean-value k-point, away from Γ, VASP relaxed 27 defect structures with PBEsol, and then, with r²SCAN+rVV10, the best at each charge that the defect held. A relaxation stops, often at its first step in the second functional, once it is predicted to gain under 4 meV more in the first or 8 meV in the second, and that gain is counted. One that runs out of steps may have up to 50 meV left. The size correction (after Kumagai and Oba) uses a static permittivity of 12.4 to 15.9 by axis.", "VASP then ran HSE06 on five of the defect's structures and on the perfect cell, with the atoms held. Those are the states that were stable in r²SCAN or might become so, with any other spin that lay lowest in PBEsol but that neither of the two could hold, and the hybrid hasn't tested any other charge. The valence-band top is the perfect cell's highest level, moved by r²SCAN's step from its k-point to the true top, and the gap of 1.8 eV is HSE06's by our DFT code.", "Where Cu has a partly filled d or f shell, its levels are less sure, since its structures and spins come from semilocal functionals, and a hybrid too can misplace such a shell.", "Each charge's spin was chosen at a k-point that splits degenerate levels, and in PBEsol unless another came close there, so a higher one may be the true one. Only the nearest neighbours are listed, so longer bonds may be left out.", "The remaining notes are on the crystal's structure and ground state.", "r²SCAN+rVV10 puts Cu's and Ag's filled d levels too high, so such a compound's gap is typically 0.6 to 1.1 eV too narrow, and can close."], "caution": "Some of these results are doubtful; see the notes after them.", "values": {"host_band_gap_eV": 1.78, "stable_charges": [0, -1, -2], "further_charges_may_be_stable": true, "transition_levels": [{"charges": "0/-1", "above_valence_band_eV": 0.04, "below_conduction_band_eV": 1.73}, {"charges": "-1/-2", "above_valence_band_eV": 0.53, "below_conduction_band_eV": 1.24}]}, "structure": {"cell": {"a": 4.148, "b": 13.908, "c": 10.591}, "sites": [["Ba", "4c", 0, 0.2538, 0.25], ["Y", "4a", 0, 0, 0], ["Cu", "4c", 0, 0.533, 0.25], ["Se", "4c", 0, 0.9321, 0.25], ["Se", "8f", 0, 0.3648, 0.5616]], "relaxed_in": "r²SCAN+rVV10", "starting_structure": "a calculated one from the Materials Project"}, "ground_state": {"method": "r²SCAN+rVV10", "program": "our DFT code", "energy_above_hull_meV_per_atom": 0, "magnetic_order": "none"}, "notes_on_the_results": {"notes": ["A carrier is widely spread in the hybrid. In so small a cell its exchange with itself and the size correction then make its level too deep, so that isn't settled.", "A charge of +1 isn't counted, since its last carriers are probably the band's own, which only so small a cell holds near the defect.", "As the Fermi level rises through the gap, the defect's charge seems to go from +1 to 0, then −1, then −2. (+1/0) isn't settled, and came out 0.02 eV above the valence-band top and 1.76 eV below the conduction-band bottom. (0/−1) lies 0.04 eV above the valence-band top and 1.73 eV below the conduction-band bottom. (−1/−2) lies 0.53 eV above the valence-band top and 1.24 eV below the conduction-band bottom.", "Counting from the valence-band top, the study from r²SCAN+rVV10's energies, in the same gap, has (0/−1) at 0.45 eV; (−1/−2) at 0.72 eV.", "At a charge of −2, it has 3 Se at 2.36 to 2.42 Å and 2 Cu at 2.51 to 3.36 Å, where Y had 6 Se at 2.81 to 2.87 Å and 4 Cu at 3.39 Å (of which 2 Cu are now 3.96 to 4.56 Å away and 3 Se are now 3.46 to 3.96 Å away), and lies 1.3 Å off the site. At a charge of −1, with one unpaired electron and 44% of the atoms' spin on one Cu, it has 5 Se at 2.52 to 2.74 Å and 3 Cu at 3.12 to 3.55 Å, where Y had 6 Se at 2.81 to 2.87 Å and 4 Cu at 3.39 Å (of which 1 Cu is now 3.80 Å away and 1 Se is now 3.54 Å away), and lies 0.5 Å off the site. At a charge of 0, it has 5 Se at 2.56 to 2.78 Å and 4 Cu at 3.37 to 3.59 Å, where Y had 6 Se at 2.81 to 2.87 Å and 4 Cu at 3.39 Å (of which 1 Se is now 3.14 Å away). At a charge of +1, with three unpaired electrons and 44% of the atoms' spin on one Cu and four Se, it has 6 Se at 2.63 to 2.79 Å and 4 Cu at 3.40 to 3.44 Å, where Y had 6 Se at 2.81 to 2.87 Å and 4 Cu at 3.39 Å.", "At a charge of +1 a carrier has a wide orbital, which in so small a cell gains up to 0.09 eV too much by exchange with itself, so it may be bound that much less."], "on_the_method": {"known_error": "This sort of defect wasn't checked systematically, but donors' levels deeper than 0.1 eV were 0.3 eV from measured ones on average, and anion vacancies' 0.5 eV."}}, "run_times": {"this_property": ["Our DFT code, r²SCAN single point, 2 runs (12 atoms): 16 s (144 k-points) and 19 s (48 k-points) on 4 vCPUs (AMD EPYC).", "Our DFT code, r²SCAN single point with band energies, 2 runs (12 atoms, 48 k-points): 17 s (bands at 8 k-points) and 29 s (bands at 52 k-points) on 4 vCPUs (AMD EPYC).", "Our DFT code, HSE06 single point with band energies (12 atoms, 81 k-points, bands at 2 k-points): 4.0 min on 16 vCPUs (AMD EPYC).", "Our DFT code, r²SCAN single point with band energies (12 atoms, 96 k-points, bands at 4 k-points): 18 s on 4 vCPUs (AMD EPYC).", "Our DFT code, r²SCAN DFPT Γ-point phonons, permittivity and Born charges with their ground state (12 atoms, 96 k-points, further k-points of its own for the field's response): 79 s on 16 vCPUs (AMD EPYC).", "pydefect, finite-size charge corrections, 42 runs: 2 to 5 s each on 4 vCPUs (AMD EPYC), summing to 1.8 min.", "Its runs, timed or not, include those on the perfect crystal, and the semilocal search for the defect's structures."]}}